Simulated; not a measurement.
{"formula": "Sr3Se2S", "space_group": "P-3m1", "property": "Seebeck coefficient against doping and temperature", "of": {"carriers": "holes"}, "method": {"name": "Boltzmann equation at a constant relaxation time, on r²SCAN's bands with spin–orbit coupling and without rVV10", "program": "The DFT code and BoltzTraP2 26.3.1", "known_error": "In our only tests with gaps over 1 eV in r²SCAN, on three oxides and TiCoSb, whose gaps reach 2.2 eV, it fell short of all 14 measured coefficients, typically by a third. Our checks add no k-points between the lines that a note describes, so a value can occasionally be off by several times what they show, above all where many bands cross near an edge, as in a supercell."}, "notes": ["Each mass is that of one parabolic band with as many holes and the same conductivity or Seebeck coefficient.", "The values without an axis are for grains of all orientations side by side.", "While one sign of carrier conducts, the coefficient depends on how the relaxation time changes with energy, and not on its length. The second set of values has scattering in proportion to the density of states, which in doped crystals missed measurements by more, nearly always falling short, and sometimes had the wrong sign.", "The highest power factor is sought among the dopings of 10¹⁷ to 10²¹ per cm³ that give the coefficient the carriers' own sign, and leave the Fermi level within 0.5 eV of the gap.", "Doping only moves the Fermi level in the static crystal's bands, which is crude at 10²¹ per cm³. Phonon drag and polarons are left out, and whether the crystal can be so doped or so heated isn't calculated.", "The remaining notes are on the crystal's structure and ground state.", "The gap in r²SCAN+rVV10 is typically 20 to 30% too narrow, by our tests."], "structure": {"cell": {"a": 4.359, "c": 10.686}, "sites": [["Sr", "1a", 0, 0, 0], ["Sr", "2d", "1/3", "2/3", 0.3406], ["Se", "2d", "1/3", "2/3", 0.8297], ["S", "1b", 0, 0, 0.5]], "relaxed_in": "r²SCAN+rVV10", "starting_structure": "a calculated one from the Open Quantum Materials Database"}, "values": {"net_doping_per_cm3": [1e+18, 1e+19, 1e+20, 1e+21], "seebeck_coefficient_microvolt_per_K": {"300 K": [486, 296, 139, 36], "600 K": [603, 406, 219, 77], "900 K": [667, 469, 277, 118]}, "seebeck_coefficient_with_scattering_by_density_of_states_microvolt_per_K": {"300 K": [392, 205, 75, 10], "600 K": [514, 318, 143, 22], "900 K": [581, 384, 195, 44]}, "seebeck_coefficient_by_axis_microvolt_per_K": {"a": {"300 K": [481, 291, 139, 43], "600 K": [606, 410, 225, 86], "900 K": [676, 478, 286, 127]}, "c": {"300 K": [502, 309, 140, 12], "600 K": [593, 395, 203, 37], "900 K": [640, 442, 247, 78]}}, "conductivity_over_relaxation_time_1e18_per_ohm_m_s": {"300 K": [0.034, 0.33, 3.0, 20], "600 K": [0.028, 0.28, 2.6, 19], "900 K": [0.023, 0.23, 2.3, 17]}, "conductivity_over_relaxation_time_by_axis_1e18_per_ohm_m_s": {"a": {"300 K": [0.038, 0.37, 3.2, 24], "600 K": [0.031, 0.31, 2.9, 23], "900 K": [0.027, 0.27, 2.6, 21]}, "c": {"300 K": [0.026, 0.26, 2.5, 12], "600 K": [0.022, 0.22, 2.1, 11], "900 K": [0.017, 0.17, 1.6, 9.4]}}, "fermi_level_below_the_valence_band_top_eV": {"300 K": [-0.07, -0.01, 0.07, 0.26], "600 K": [-0.22, -0.1, 0.03, 0.25], "900 K": [-0.4, -0.22, -0.03, 0.22]}, "conductivity_mass_in_electron_masses": {"300 K": [0.84, 0.86, 0.94, 1.4], "600 K": [1.0, 1.0, 1.1, 1.5], "900 K": [1.2, 1.2, 1.2, 1.6]}, "seebeck_mass_in_electron_masses": {"300 K": [0.94, 0.98, 1.2, 1.2], "600 K": [1.2, 1.2, 1.2, 1.3], "900 K": [1.3, 1.3, 1.3, 1.5]}, "highest_power_factor_over_relaxation_time_1e10_W_per_m_K2_s": {"300 K": 5.9, "600 K": 15, "900 K": 25}, "doping_at_that_power_factor_per_cm3": {"300 K": 1e+20, "600 K": 3e+20, "900 K": 6e+20}, "seebeck_coefficient_at_that_power_factor_microvolt_per_K": {"300 K": 119, "600 K": 148, "900 K": 146}, "gap_of_these_bands_eV": 2.54}, "ground_state": {"method": "r²SCAN+rVV10", "program": "dft", "energy_above_hull_meV_per_atom": 5, "magnetic_order": "none"}, "notes_on_the_results": {"notes": ["The bands have a gap of 2.54 eV, against a gap of 2.66 eV without spin–orbit coupling.", "Within 0.3 eV of their top, the valence bands have maxima at Γ (one valley) and at Γ (one valley, 0.05 eV lower).", "The sums count the calculated bands' states within 1.2 eV of the band edges, with BoltzTraP2's limit on the Fermi function's argument (fd._FD_XMAX) set to 60. For the second set, our script finds the mean squared velocity at each energy in bins of 0.005 meV, on up to eight randomly shifted k-meshes.", "BoltzTraP2 interpolated the bands from 469 k-points that symmetry leaves distinct, and misses further points near the edges by about 1 meV. The crystal's lattice planes lie up to 10.7 Å apart, so each k-point near a band edge was put on a line of 12 across the zone, at right angles to those planes. As a check, the sums were repeated with lines of half as many, and with a Fourier series that is smoother from one line to the next, each time with other random shifts. That changes the given tables of Seebeck coefficients and conductivities by 2% or less, with a coefficient's size taken as at least 86 μV/K and at most 500."]}, "run_times": {"this_property": ["r²SCAN single point, 2 runs (6 atoms): 6 s (81 k-points) and 7 s (243 k-points) on 4 vCPUs (AMD EPYC).", "r²SCAN single point with band energies, 2 runs (6 atoms, 81 k-points): 7 s (bands at 11 k-points) and 12 s (bands at 58 k-points) on 4 vCPUs (AMD EPYC).", "r²SCAN+SOC single point with band energies, 3 runs (6 atoms, 81 k-points): from 9 s (bands at 31 k-points) to 17 s (bands at 110 k-points) on 16 vCPUs (AMD EPYC), summing to 39 s.", "r²SCAN+SOC single point with band energies, 2 runs (6 atoms, 81 k-points): 89 s (bands at 145 k-points) and 2.4 min (bands at 146 k-points) on 4 vCPUs (Intel Xeon).", "BoltzTraP2, band interpolation and Boltzmann transport, 3 runs (6 atoms, 8 bands): from 19 s to 22 s (both of those: 469 irreducible k-points) on 4 vCPUs (AMD EPYC), summing to 61 s.", "BoltzTraP2, band interpolation and search for valleys (6 atoms, 8 bands, 184 irreducible k-points): 2 s on 4 vCPUs (AMD EPYC).", "Together these used 32 vCPU-minutes."]}}